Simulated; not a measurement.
{"formula": "Rb2PtTe2", "space_group": "Immm", "property": "dielectric response", "method": {"name": "r²SCAN perturbation theory for the field, and r²SCAN+rVV10 finite displacements for the vibrations, at 0 K", "program": "dft", "known_error": "In our tests against measurements, in r²SCAN, electronic permittivities over 5, in transition metals' compounds, were typically 16% too high (12 crystals), and static ones under 20 in those compounds were 13% off (10, mostly measured at room temperature)."}, "notes": ["In our tests on crystals that have gaps under 1.5 eV and no Pb or Bi, the electronic permittivity was up to 40% off.", "The indices and the reflectance, at normal incidence, hold well below the gap and above the vibrations, and the polarisability is by Clausius and Mossotti's relation. A single permittivity is a mean over directions, and the single index and the reflectance follow from the mean electronic permittivity. The principal indices are listed lowest first, and the birefringence is their spread.", "Tensors have x along a and y in the plane of a and b, and a Born tensor is that of the atom at its site's listed position, with a row for each direction of the field.", "The listed frequencies are harmonic, at Γ and transverse, with each degenerate set given once. Stability away from Γ wasn't calculated.", "The values leave out spin–orbit coupling.", "The remaining notes are on the crystal's structure and ground state.", "Without spin–orbit coupling, a narrow gap in r²SCAN+rVV10 of a compound of Sb, Te, Hg or Tl can be too wide as well as too narrow."], "values": {"static_permittivity": 8.89, "electronic_permittivity": 6.17, "ionic_permittivity": 2.72, "refractive_index": 2.48, "principal_refractive_indices": [1.956, 2.364, 3.016], "birefringence": 1.06, "reflectance_below_the_gap": 0.181, "electronic_polarisability_Å3_per_formula_unit": 25.9, "static_permittivity_tensor": [[12.4, 0, 0], [0, 8.29, 0], [0, 0, 5.97]], "electronic_permittivity_tensor": [[9.1, 0, 0], [0, 5.59, 0], [0, 0, 3.83]], "born_charges_e": [{"site": "Rb", "mean": 1.21, "tensor": [[1.03, 0, 0], [0, 1.21, 0], [0, 0, 1.39]]}, {"site": "Pt", "mean": 0.08, "tensor": [[1.49, 0, 0], [0, -0.1, 0], [0, 0, -1.15]]}, {"site": "Te", "mean": -1.25, "tensor": [[-1.77, 0, 0], [0, -1.16, 0], [0, 0, -0.82]]}], "infrared_active_frequencies_cm-1": [56, 69, 78, 116, 174, 181], "permittivity_that_each_adds": [0.95, 0.86, 0.49, 0.23, 0.04, 0.16], "other_optical_frequencies_cm-1": [42, 50, 85, 95, 133, 163], "highest_polar_longitudinal_frequency_cm-1": 185}, "structure": {"cell": {"a": 3.998, "b": 8.076, "c": 10.631}, "sites": [["Rb", "4i", 0, 0, 0.2976], ["Pt", "2b", 0, 0.5, 0.5], ["Te", "4g", 0, 0.216, 0]], "relaxed_in": "r²SCAN+rVV10", "starting_structure": "a calculated one from the Materials Project"}, "ground_state": {"method": "r²SCAN+rVV10", "program": "dft", "energy_above_hull_meV_per_atom": 0, "magnetic_order": "none"}, "notes_on_the_results": {"notes": ["Of the 2.72 that the ions add to the mean permittivity, 0.95 comes from the vibration at 56 cm⁻¹ (kinetic energy 72% Rb, 14% Te and 14% Pt), 0.86 from that at 69 cm⁻¹ (72% Rb, 18% Pt and 10% Te) and 0.49 from that at 78 cm⁻¹ (60% Pt and 37% Rb). The polar vibrations' mean frequency, weighted by what each adds and taken over inverse squares, is 68 cm⁻¹.", "The lowest optical vibration's kinetic energy is 59% Te and 41% Rb, and the highest one's 55% Pt and 45% Te.", "The structure's symmetry forbids piezoelectricity."]}, "run_times": {"this_property": ["r²SCAN+rVV10 finite-difference Γ-point phonons with their ground state (5 atoms, 96 k-points): 2.8 min on 4 vCPUs (AMD EPYC 7R43).", "r²SCAN DFPT permittivity and Born charges with their ground state (5 atoms, 96 k-points, further k-points of its own for the field's response): 53 s on 4 vCPUs (Intel Xeon 6975P-C).", "Together these used 15 vCPU-minutes."]}}